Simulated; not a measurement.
{"formula": "Na5Zr2F13", "space_group": "C2/m", "property": "Bader charges", "method": {"name": "r²SCAN, with Bader's analysis of the density", "program": "our DFT code", "known_error": "In our tests on over 100 crystals, our DFT code's and VASP's mean charges of an element differed by 0.01 e in the median, and by about 0.3 e at most, in perchlorates, where our DFT code's match a calculation with all the electrons."}, "notes": ["A Bader charge is not an oxidation state: in a salt it's usually smaller, and in an alloy it also counts how the atoms share the space.", "Our own script averages the atoms' charges, and gives any maximum of the density on a bond between two like atoms of a non-metal or metalloid to those atoms.", "The remaining notes are on the crystal's structure and ground state.", "The gap of a halide in r²SCAN is typically 25 to 35% too narrow, by our tests."], "caution": "The crystal's structure or ground state is in some doubt; see the notes after the results.", "structure": {"cell": {"a": 11.559, "b": 5.485, "c": 8.403, "beta": 97.22}, "sites": [["Na", "2a", 0, 0, 0], ["Na", "4i", 0.1642, 0, 0.4278], ["Na", "4i", 0.2778, 0, 0.8454], ["Zr", "4i", 0.4266, 0, 0.255], ["F", "2d", 0, 0.5, 0.5], ["F", "8j", 0.0623, 0.261, 0.249], ["F", "8j", 0.134, 0.2729, 0.9312], ["F", "8j", 0.1821, 0.2616, 0.6431]], "relaxed_in": "r²SCAN", "starting_structure": "a calculated one from the Materials Project"}, "values": {"mean_charges_e": {"Na": 0.91, "Zr": 2.87, "F": -0.79}, "mean_basin_volumes_Å3": {"Na": 8.3, "Zr": 9.7, "F": 15.4}}, "ground_state": {"method": "r²SCAN", "program": "our DFT code", "energy_above_hull_meV_per_atom": 0, "magnetic_order": "none"}, "notes_on_the_results": {"notes": ["The remaining notes are on the crystal's structure and ground state.", "Learned potentials relaxed some other structures of this formula and put them higher, and DFT didn't calculate them, so one may still be lower."]}, "run_times": {"this_property": ["Our DFT code, r²SCAN single point with Bader charges (20 atoms, 180 k-points): 9 s on 16 vCPUs (AMD EPYC)."]}}